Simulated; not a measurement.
{"formula": "Mn3(AsO4)2", "space_group": "P2_1/c", "property": "orbital make-up of the electronic states", "method": {"name": "r²SCAN+U (U = 1.7 eV on Mn), with Löwdin's projections of the states", "program": "our DFT code", "known_error": "In our tests on eleven compounds of Cr to Ni, VASP's U, which acts on other orbitals than our DFT code's, gave the d states 1 to 9 points more of the valence edge, in one made the lowest empty state another band's, and moved the d states' centre up by up to 0.4 eV and the anion's p down by up to 0.6 in the five where those were compared, while another choice of orbitals often changes a share by 10 to 60% of itself."}, "notes": ["Our DFT code projects the states on free atoms' orbitals, made orthogonal by Löwdin's method, and our own script averages over energy, so counts and shares are approximate.", "A shell's centre is the mean energy of the middle 80% of its filled states, over all its element's atoms, and its marks are the means around their 10% and 90% points. Its count includes its share of the bonds, so a formally empty shell has one too.", "What a shell has below the lowest energy that is counted, as in the 2s bands of N, O and F, is left out, so its count can be short.", "Energies are from the valence-band top, and states are counted down to −12 eV, or −17 for As 4s. A shell may have gaps between its marks, so its centre is a mean and needn't be a level. Weight in a distant band can pull a mark far out, and the centre too.", "The U lowers the filled states of the shell that it acts on and raises the empty ones, so these figures depend on its size.", "The shares of the highest filled and the lowest empty state are means over any states that are degenerate with them. Those within 0.3 eV can differ, since a flatter band nearby can outweigh that state.", "The remaining notes are on the crystal's structure and ground state.", "In our tests on oxides of divalent Mn or Ni, the gap in r²SCAN with a U was mostly too narrow, by up to 1.8 eV.", "r²SCAN+U can choose the wrong magnetic order, or give one to a crystal that really has none."], "caution": "Some of these results are doubtful; see the notes after them.", "structure": {"cell": {"a": 5.458, "b": 6.85, "c": 10.127, "beta": 115.96}, "sites": [["Mn", "2a", 0, 0, 0], ["Mn", "4e", 0.2745, 0.1477, 0.3773], ["As", "4e", 0.3476, 0.6582, 0.3052], ["O", "4e", 0.1174, 0.6997, 0.1302], ["O", "4e", 0.232, 0.0322, 0.8688], ["O", "4e", 0.3383, 0.1188, 0.1862], ["O", "4e", 0.3782, 0.6528, 0.9187]], "relaxed_in": "r²SCAN+U (U = 1.7 eV on Mn)", "starting_structure": "a measured one from the Crystallography Open Database"}, "values": {"filled_shells": {"Mn 3d": {"electrons_per_atom": 5.2, "centre_eV": -2.46, "lower_mark_eV": -4.9, "upper_mark_eV": -0.7}, "As 4s": {"electrons_per_atom": 0.5, "centre_eV": -9.75, "lower_mark_eV": -10.0, "upper_mark_eV": -8.1}, "As 4p": {"electrons_per_atom": 1.2, "centre_eV": -6.11, "lower_mark_eV": -6.9, "upper_mark_eV": -3.4}, "O 2p": {"electrons_per_atom": 5.1, "centre_eV": -3.9, "lower_mark_eV": -7.1, "upper_mark_eV": -1.6}}, "shares_within_0.3_eV_of_the_valence_band_top_percent": {"Mn 3d": 52, "O 2p": 44, "As 4p": 1, "the rest": 3}, "shares_within_0.3_eV_of_the_conduction_band_bottom_percent": {"As 4s": 15, "O 2p": 12, "Mn 3d": 1, "the rest": 72}, "shares_of_the_highest_filled_state_percent": {"Mn 3d": 51, "O 2p": 46, "the rest": 3}, "shares_of_the_lowest_empty_state_percent": {"As 4s": 14, "O 2p": 9, "Mn 3d": 1, "the rest": 76}, "other_spins_edge_below_the_valence_band_top_eV": 0.4, "other_spins_edge_above_the_conduction_band_bottom_eV": 0.22, "top_and_bottom_have_opposite_spins": false}, "ground_state": {"method": "r²SCAN+U", "program": "our DFT code", "energy_above_hull_meV_per_atom": 0, "magnetic_order": "ferrimagnetic", "kind_of_order_is_decided_in_this_method": false}, "notes_on_the_results": {"notes": ["The rest of the states lies in shells that aren't named, such as most elements' outer s, or in no orbital, as between the atoms. At the conduction-band bottom it is so large that the named shells are a poor description. Most metals' empty p shells aren't projected on, so their neighbours' counts and shares take in part of that weight.", "The remaining notes are on the crystal's structure and ground state.", "The magnetic order is undecided, since the lowest states are too close to rank with confidence.", "The gap depends on the order: in r²SCAN+U and on the same k-points, another state, with opposed spins and no net moment, has a gap that is 0.21 eV wider."]}, "run_times": {"this_property": ["Our DFT code, r²SCAN+U single point with density of states (26 atoms, 60 k-points, 480-point k-mesh for the density of states, spin-polarised): 1.7 min on 16 vCPUs (AMD EPYC)."]}}